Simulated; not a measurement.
{"material": "amorphous B₄₂Al₃₉Ba₁₉ oxide", "nominal_atomic_percent": {"Al": 16.22, "B": 17.46, "Ba": 7.9, "O": 58.42}, "how_its_cells_were_made": "The learned potential PET-MAD-S 1.6 cooled 6 melts of about 101 atoms (starting temperature 3200 to 4100 K) at 89 to 110 K/ps, with its pressure corrected to DFT's, to 45% of their starting temperature, and then to 300 K in a few ps. VASP, in r²SCAN+rVV10 without spin, then relaxed each glass's atoms and volume at 0 K. Springs kept the hot anions from pairing. So fast a quench leaves more disorder than a real glass has, and the composition may really crystallise or unmix.", "caution": "Some of these results are doubtful; see the notes after them.", "cell": "Number 6 of 6. One cell's values scatter about the glass's.", "atoms_in_the_cell": {"Al": 16, "B": 18, "Ba": 8, "O": 59}, "structure": {"method": "A learned potential's quench, last relaxed in r²SCAN+rVV10 by our DFT code.", "cubic_cell_side_angstrom": 11.226, "positions_angstrom": {"Al": [[8.97, 3.91, 9.48], [2.14, 3.18, 4.0], [2.91, 5.84, 5.69], [4.86, 1.67, 8.05], [7.9, 1.68, 1.09], [10.26, 10.09, 9.96], [2.92, 6.46, 9.52], [10.94, 10.31, 4.99], [6.05, 7.09, 9.01], [7.23, 10.18, 2.37], [7.38, 9.45, 10.36], [5.31, 0.46, 10.82], [8.57, 1.07, 4.04], [6.73, 4.21, 7.17], [0.04, 7.39, 4.84], [11.03, 4.7, 3.66]], "B": [[9.2, 8.7, 1.02], [6.92, 1.55, 6.33], [2.82, 1.83, 6.35], [3.98, 9.89, 4.03], [1.73, 3.79, 7.29], [0.4, 9.9, 7.46], [1.75, 7.87, 7.04], [1.74, 9.01, 3.77], [8.83, 3.53, 2.73], [5.62, 6.69, 6.45], [4.93, 4.55, 8.86], [2.13, 8.7, 0.26], [4.51, 11.01, 2.05], [0.37, 4.96, 9.06], [10.07, 1.47, 10.59], [2.39, 5.4, 2.76], [7.43, 4.47, 0.83], [6.05, 8.89, 4.13]], "Ba": [[4.05, 9.7, 8.13], [5.03, 7.42, 1.13], [7.9, 6.35, 3.77], [10.21, 2.4, 6.63], [10.97, 6.34, 0.54], [4.12, 3.36, 0.79], [8.13, 9.67, 6.84], [0.88, 0.68, 1.92]], "O": [[10.07, 0.28, 4.11], [7.76, 3.34, 1.82], [8.29, 3.94, 7.9], [1.17, 10.23, 4.02], [0.54, 4.21, 7.9], [2.32, 2.71, 2.36], [11.02, 10.88, 6.72], [5.75, 7.7, 3.66], [5.79, 10.12, 10.23], [0.47, 3.34, 4.5], [3.76, 10.98, 3.2], [6.46, 5.65, 6.1], [2.23, 7.53, 11.0], [9.7, 4.53, 2.47], [10.93, 0.41, 10.43], [1.48, 7.0, 5.97], [6.56, 5.33, 1.34], [1.01, 7.92, 3.47], [10.39, 5.94, 4.68], [7.24, 7.76, 10.04], [3.31, 5.66, 1.85], [4.32, 6.75, 6.1], [3.0, 2.15, 5.07], [4.23, 0.61, 1.03], [3.86, 4.82, 9.63], [7.87, 0.8, 5.63], [9.74, 2.31, 9.57], [2.68, 4.62, 6.87], [2.75, 4.99, 4.12], [2.11, 9.81, 0.8], [10.34, 5.02, 9.59], [5.16, 3.42, 8.06], [1.77, 2.43, 7.11], [6.74, 2.85, 6.02], [3.63, 0.97, 7.01], [3.1, 8.86, 4.0], [1.03, 5.32, 2.54], [6.61, 1.51, 0.03], [8.01, 9.55, 0.89], [5.55, 10.09, 1.93], [9.58, 1.63, 0.65], [1.38, 5.56, 9.71], [0.04, 9.47, 8.68], [7.73, 0.63, 2.54], [6.13, 7.72, 7.3], [6.31, 0.89, 7.38], [2.38, 7.5, 8.14], [8.88, 2.78, 3.84], [10.21, 8.96, 0.12], [5.14, 9.77, 4.77], [8.61, 10.18, 9.38], [9.18, 7.73, 1.91], [6.03, 5.36, 8.69], [4.35, 1.16, 9.59], [4.46, 7.41, 9.65], [8.02, 4.33, 10.88], [1.46, 9.22, 6.81], [7.35, 9.42, 3.95], [10.25, 8.72, 5.34]]}}, "density": {"method": "The volume that VASP's r²SCAN+rVV10 gave after the learned potential's quench.", "known_error": "It was 4% from the measured density (root mean square) in 45 oxide glasses and dense films.", "g_per_cm3": 3.13}, "thermal_conductivity": {"method": "Calculated by the harmonic theory of Allen and Feldman, in r²SCAN+rVV10 without spin, by our plane-wave PAW DFT code. That relaxed the cell's atoms again at its volume, to 0.003 eV/Å, and found its force constants by perturbation theory, at 500 eV and Γ. They were interpolated to 4×4×4 wavevectors, with the long-ranged forces of the Born charges. A mode's diffusivity sums its couplings to the others by the heat flux, and we gave that sum's delta function a Gaussian's standard deviation of 1.5 meV, which is four spacings of the lower half of the modes. The modes have Bose–Einstein statistics, and the structure is frozen at every temperature. Anharmonicity, the long free paths of sound waves, any electrons' heat and a film's interfaces are left out.", "known_error": "It usually reads low, and it failed its check on films. For about 55 bulk oxide glasses at room temperature, it gave a median 0.8 of the measured value, and 0.65 to 1.1 for eight in ten. About a quarter of those were measured as diffusivities, which we multiplied by our own heat capacities. For 19 oxide and nitride films the median was 0.8 too, but that range was 0.5 to 1.6, and it predicted the changes between one laboratory's films no better than assuming none. In–Zn and In–Ga–Zn oxides read 0.45 to 0.75, and no oxide of Hf or Zr could be checked. Other temperatures are nearly unchecked, and the cold values can be much lower still, as Si₃N₄'s was at 100 K.", "cautions": ["Some of these results are doubtful; see the notes after them."], "at_300_k_w_per_m_k": 0.564, "along_x_y_and_z_at_300_k_w_per_m_k": [0.582, 0.562, 0.546], "by_temperature_w_per_m_k": {"100 K": 0.327, "150 K": 0.419, "200 K": 0.483, "250 K": 0.529, "300 K": 0.564, "400 K": 0.61, "500 K": 0.639, "600 K": 0.658}, "notes_on_the_results": {"cautions": ["In this cell, some interpolated modes away from Γ are imaginary, and are left out.", "It had an imaginary mode of 9.2 cm⁻¹ at Γ, and was pushed along that and relaxed again."]}}, "dielectric_response": {"method": "Perturbation theory in r²SCAN+rVV10 by our DFT code, on a shifted 2×2×2 mesh, with the ions' part from the harmonic modes at Γ. One soft mode can dominate that part in a cell.", "known_error": "These weren't themselves checked against measurements. In 356 oxide cells both constants were a median 2% above those of a method in VASP, whose static constant erred by about 25% against measured oxides. That one was 1.6 to 1.8 times too high for five of nine films with much La or Zr, and only 0.4 to 0.6 of the four highest measured constants, those of Nb₂O₅, SrTa₂O₆, LaLuO₃ and a bismuth borate.", "electronic_dielectric_constant": 2.53, "static_dielectric_constant": 9.79, "mean_born_charges_e": {"Al": 2.62, "B": 2.05, "Ba": 2.62, "O": -1.69}}, "notes_on_the_results": {"caution": ["In this cell, as last relaxed in r²SCAN+rVV10 by our DFT code, boron has only two neighbours within 2 Å at 1 of 18 sites. The learned potential's fast quench often leaves such atoms, which a real glass needn't have. In r²SCAN+rVV10, cells with them typically have a harmonic mode at 1,800 to 2,100 cm⁻¹, which cells without them lack."]}, "run_times": ["r²SCAN+rVV10 relaxation, perturbation theory with a field and Allen–Feldman sums in our DFT code (101 atoms): 714 s on 16 vCPUs (AMD EPYC)."]}